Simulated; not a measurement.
{"case": "Si in place of Ga at the interface of Al(001) on GaAs(001), ending in As", "method": "The results below are calculated by density functional theory, and not measured. Each follows the name of its functional. The learned potential PET-MAD relaxed 54 starting structures. From its lowest and displacements of the best, r²SCAN in our DFT code (PAW, 500 eV, Gaussian smearing of 0.1 eV) relaxed 12 to 0.02 eV/Å on a shifted 3×3 k-mesh, and gave the listed sites' values on 5×5. The slab has a dipole correction. Its two ends are held, at the distance that PET-MAD's relaxation or else the clean cell gave, unless r²SCAN's stress across it was over 0.3 GPa and so reset that. HSE06, also in our DFT code, ran on the whole cell at r²SCAN's structures. Its value is its difference from r²SCAN on 3×3, added to r²SCAN's. Taking that on 2×2 instead moves the energies and shifts that are given by up to 0.02 eV. For 3 of HSE06's sites our DFT code warned that a state with a gap or unpaired electrons might lie lower, which wasn't pursued. Band edges are the bulk crystal's in the same functional, placed in the cell by the potential at its atoms. For the lower density, only each region's lowest site, and any undistorted rival of a distorted one, were relaxed again by r²SCAN in a wider cell, with spin where they had it and values on 3×3. The meshes leave a change of under about 0.03 eV between the densities unresolved. A site has spin only where a moment is given. Nothing has spin–orbit coupling.", "check_against_measurements": "Too few measurements were found to check this method on compounds: r²SCAN missed 5 measured shifts of the barrier, all but one by hydrogen at an unknown density, by 0.06 eV (root mean square), against 0.14 eV for guessing no change. At contacts on Si and Ge the same method failed its checks of both segregation energies and shifts. No measurement tested a segregation or partition energy at a contact on a compound, which site is lowest, the barriers themselves, or any value in HSE06 or at the lower density.", "numerical_checks": "In 24 cases at contacts, r²SCAN single points in VASP came within 0.08 eV of our DFT code's for one segregation energy each and any shift, and a finer k-mesh moved those by up to 0.04 eV. A longer search found no lower site for that energy but for a form of Se in Si that only a dense sheet can take. A slab thinner by a fifth moved four dopants' energies at one contact by up to 0.07 eV from the semiconductor's interior and 0.13 eV from the metal's.", "limits": "This is one ordered interface at 0 K, with one dopant atom in each cell. It has no steps, dislocations, vacancies, clusters or second phases, which can dominate a real sample, and nothing tests whether so much of the dopant would dissolve.", "interface": "Calculated figures here are r²SCAN's, unless another method is named. Al (fcc, space group Fm-3m, with a = 3.99 Å before straining) is laid with its (001) face on GaAs(001), and its [1 0 0] direction along the semiconductor's [1 1 0]. The semiconductor has r²SCAN's own lattice, and the contact is strained to fit it, by +0.4% both along that direction and across it. This orientation was picked because it fits a small cell, and needn't be the one in which a real film grows. The GaAs ends in a plane of 4 As. The next plane has 4 Al, and the one over it 8 Al. The bonds from the semiconductor to the contact, up to 1.2 times the sum of the covalent radii, are 8 As–Al of 2.50 Å. The slab has 29 Å of the semiconductor under 16 Å of the contact. The contact's far face is held on the strained crystal's sites, and is bare. Hydrogen closes 6 of the 8 bonds of the semiconductor's far face, and lone pairs fill the rest. The learned potential PET-MAD searched over where the contact begins and how the two lie, with single atoms of Al added or removed, and r²SCAN relaxed 10 of its lowest structures. The lowest of those was taken. Short anneals with that potential then found no lower arrangement of the same atoms. The search may have missed a lower structure, and kept only abrupt ones, so any mixing or further reaction of the two crystals is left out. The structure wasn't compared with a measured one.", "definitions": "The segregation energy is that of the cell with Si on the lowest site found at the interface, less that with it on the lowest found in one side's interior, both in place of Ga. It is negative where the dopant prefers the interface, which reaches from about 5.2 Å under the boundary to 3.7 Å over it. The boundary is the height at which GaAs, below, meets Al. The energies in sites count from that lowest site at the interface. Every cell is neutral and has one dopant, so in an interior too the dopants form a sheet. Its carriers can pass to the other side, 1 to 2 nm away, so that reference isn't a bulk crystal's at a set Fermi level. The shift is the doped cell's barrier for electrons less the clean cell's, from the electrostatic potential at the deep atoms of each side, so that it includes any band bending in the first 1 to 2 nm. The barrier for holes changes by as much the other way. A barrier lies between the Fermi level and a band edge of bulk GaAs, and is negative where the Fermi level is in that band. It wasn't tried in place of As or Al or as an interstitial, where it may lie lower.", "warnings": ["Inside GaAs the dopant trades some charge with Al, which lowers that reference by an amount that depends on its depth and density.", "Some of these results are doubtful; see the notes after them."], "dopant_density_in_1e14_per_cm2": 1.56, "segregation_energy_eV": {"from the interior of GaAs": {"r2SCAN": -0.74, "HSE06": -0.81}}, "electron_barrier_shift_eV": {"r2SCAN": -0.49, "HSE06": -0.56}, "lowest_site_at_the_interface": {"relaxed_in": "r2SCAN", "place": "the second atomic layer of GaAs", "sort": "in place of Ga", "height_over_the_boundary_A": -2.2, "neighbours": "4 As at 2.40 to 2.41 Å", "replaces_atom": 74}, "barriers_eV": {"r2SCAN": {"clean": {"for electrons": 0.47, "for holes": 0.49}, "doped": {"for electrons": -0.02, "for holes": 0.98}}, "HSE06": {"clean": {"for electrons": 0.69, "for holes": 0.66}, "doped": {"for electrons": 0.13, "for holes": 1.22}}}, "at_a_lower_density_in_r2SCAN": {"dopant_density_in_1e14_per_cm2": 0.78, "segregation_energy_eV": {"from the interior of GaAs": null}, "electron_barrier_shift_eV": null, "neighbours_at_the_interface": "4 As at 2.39 Å"}, "sites": [{"relaxed_in": "r2SCAN", "place": "the interior of GaAs", "sort": "in place of Ga", "height_over_the_boundary_A": -13.5, "neighbours": "4 As at 2.42 to 2.43 Å", "replaces_atom": 39, "counts_as_the_interface": false, "energy_eV": {"r2SCAN": 0.74, "HSE06": 0.81}, "raises_the_upper_ends_levels_against_the_lowers_by_eV": {"r2SCAN": 1.01}}, {"relaxed_in": "r2SCAN", "place": "the sixth atomic layer of GaAs", "sort": "in place of Ga", "height_over_the_boundary_A": -7.8, "neighbours": "4 As at 2.40 to 2.41 Å", "replaces_atom": 43, "counts_as_the_interface": false, "energy_eV": {"r2SCAN": 0.51}, "raises_the_upper_ends_levels_against_the_lowers_by_eV": {"r2SCAN": 0.98}}, {"relaxed_in": "r2SCAN", "place": "the fourth atomic layer of GaAs", "sort": "in place of Ga", "height_over_the_boundary_A": -5.0, "neighbours": "4 As at 2.40 to 2.41 Å", "replaces_atom": 72, "counts_as_the_interface": true, "energy_eV": {"r2SCAN": 0.28, "HSE06": 0.29}, "electron_barrier_shift_eV": {"r2SCAN": -0.87, "HSE06": -0.99}}, {"relaxed_in": "r2SCAN", "place": "the second atomic layer of GaAs", "sort": "in place of Ga", "height_over_the_boundary_A": -2.2, "neighbours": "4 As at 2.40 to 2.41 Å", "replaces_atom": 74, "counts_as_the_interface": true, "energy_eV": {"r2SCAN": 0.0, "HSE06": 0.0}, "electron_barrier_shift_eV": {"r2SCAN": -0.49, "HSE06": -0.56}}], "change_in_an_electrons_potential_energy": {"about": "In r²SCAN, with the dopant on that lowest site: the median over the other atoms in slices of 4 Å, against the deep atoms of GaAs.", "height_over_the_boundary_A": [-29, -26, -22, -18, -14, -10, -6, -2, 2, 6, 10, 14, 17], "eV": [0.01, 0.0, 0.0, 0.0, 0.0, 0.0, -0.02, 0.05, 0.47, 0.48, 0.49, 0.49, 0.48]}, "why_null": ["For the lower density's energy from GaAs and the lower density's shift: the wider cell rearranged away from the dopant."], "structures": {"about": "Cartesian positions in Å, both relaxed in r²SCAN. The doped one has the lowest site at the interface, and began from PET-MAD's relaxed structure. Atoms count from 1.", "cell": [[8.0141, 0.0, 0.0], [0.0, 8.0141, 0.0], [0.0, 0.0, 59.9355]], "boundary_z": 36.67, "held_atoms": [1, 2, 8, 9, 15, 16, 22, 23, 29, 30, 31, 32, 33, 34, 122, 123, 127, 128, 132, 133, 137, 138, 142, 143, 147, 148, 152, 153, 157, 158], "clean": ["As 3.995 6.069 7.632", "Ga 6.172 2.026 9.239", "As 5.999 4.025 10.653", "Ga 8.002 7.999 12.073", "As 8.002 2.008 13.477", "Ga 2.000 6.017 14.912", "As 1.991 0.006 16.332", "As 3.995 1.874 8.020", "Ga 5.825 6.033 9.238", "As 5.998 0.018 10.654", "Ga 8.002 4.032 12.074", "As 8.002 6.016 13.508", "Ga 1.982 2.010 14.912", "As 1.991 4.013 16.332", "As 8.002 5.881 8.020", "Ga 1.818 2.026 9.239", "As 1.991 4.025 10.653", "Ga 3.995 0.025 12.075", "As 3.995 2.009 13.508", "Ga 5.989 6.017 14.912", "As 5.998 0.006 16.332", "As 8.002 2.061 7.632", "Ga 2.165 6.033 9.238", "As 1.992 0.018 10.654", "Ga 3.995 3.992 12.073", "As 3.995 6.015 13.478", "Ga 6.007 2.010 14.912", "As 5.998 4.013 16.332", "H 3.995 4.561 7.507", "H 3.995 0.508 7.383", "H 3.995 2.656 6.738", "H 8.002 6.661 6.736", "H 8.002 4.514 7.386", "H 8.002 0.553 7.507", "Ga 3.995 4.011 17.752", "As 3.994 6.016 19.169", "Ga 5.999 2.009 20.591", "As 5.998 4.013 22.011", "Ga 8.001 0.006 23.431", "As 8.001 2.009 24.850", "Ga 1.991 6.016 26.270", "As 1.990 0.006 27.690", "Ga 3.994 4.013 29.109", "Ga 3.995 0.008 17.752", "As 3.994 2.010 19.173", "Ga 5.997 6.017 20.591", "As 5.998 0.006 22.011", "Ga 8.001 4.013 23.431", "As 8.001 6.016 24.851", "Ga 1.990 2.009 26.270", "As 1.990 4.013 27.690", "Ga 3.994 0.006 29.109", "Ga 8.002 4.015 17.752", "As 8.001 6.017 19.173", "Ga 1.990 2.009 20.591", "As 1.991 4.013 22.011", "Ga 3.994 0.006 23.431", "As 3.994 2.009 24.851", "Ga 5.997 6.016 26.270", "As 5.997 0.006 27.690", "Ga 8.001 4.013 29.109", "Ga 8.002 0.004 17.751", "As 8.001 2.009 19.169", "Ga 1.992 6.017 20.591", "As 1.991 0.006 22.011", "Ga 3.994 4.013 23.431", "As 3.994 6.016 24.850", "Ga 5.998 2.009 26.270", "As 5.997 4.013 27.690", "Ga 8.001 0.006 29.109", "As 3.994 6.016 30.529", "Ga 5.997 2.009 31.949", "As 5.997 4.013 33.367", "Ga 8.000 0.005 34.785", "As 8.000 2.009 36.229", "Al 8.000 2.008 39.719", "Al 5.996 2.008 41.688", "Al 3.992 2.008 43.613", "Al 3.993 6.015 39.719", "Al 3.992 0.005 41.652", "Al 1.989 0.005 43.620", "Al 1.989 2.009 37.740", "As 3.994 2.009 30.529", "Ga 5.997 6.016 31.949", "As 5.997 0.006 33.367", "Ga 8.000 4.012 34.785", "As 8.000 6.016 36.229", "Al 5.996 0.005 39.626", "Al 5.996 6.015 41.688", "Al 3.992 6.015 43.613", "Al 5.996 4.012 39.626", "Al 3.992 4.012 41.652", "Al 1.989 4.012 43.620", "Al 1.989 6.016 37.740", "As 8.001 6.016 30.529", "Ga 1.990 2.009 31.949", "As 1.990 4.013 33.367", "Ga 3.993 0.005 34.785", "As 3.993 2.009 36.229", "Al 3.993 2.008 39.719", "Al 1.989 2.008 41.688", "Al 7.999 2.008 43.613", "Al 1.989 0.005 39.626", "Al 7.999 0.005 41.652", "Al 5.996 0.005 43.620", "Al 5.997 2.009 37.740", "As 8.001 2.009 30.529", "Ga 1.990 6.016 31.949", "As 1.990 0.006 33.367", "Ga 3.993 4.012 34.785", "As 3.993 6.016 36.229", "Al 1.989 4.012 39.626", "Al 1.989 6.015 41.688", "Al 7.999 6.015 43.613", "Al 8.000 6.015 39.719", "Al 7.999 4.012 41.652", "Al 5.996 4.012 43.620", "Al 5.996 6.016 37.740", "Al 5.996 2.008 45.585", "Al 3.992 2.008 47.532", "Al 1.988 2.008 49.483", "Al 7.998 2.008 51.447", "Al 6.001 2.008 53.435", "Al 3.992 0.005 45.579", "Al 1.988 0.005 47.539", "Al 7.999 0.005 49.479", "Al 5.995 0.004 51.447", "Al 3.997 0.004 53.435", "Al 5.996 6.015 45.585", "Al 3.992 6.015 47.532", "Al 1.988 6.015 49.483", "Al 7.998 6.015 51.447", "Al 6.001 6.015 53.435", "Al 3.992 4.012 45.579", "Al 1.988 4.012 47.539", "Al 7.999 4.012 49.479", "Al 5.995 4.011 51.447", "Al 3.997 4.011 53.435", "Al 1.988 2.008 45.585", "Al 7.999 2.008 47.532", "Al 5.995 2.008 49.483", "Al 3.991 2.008 51.447", "Al 1.994 2.008 53.435", "Al 7.999 0.005 45.579", "Al 5.995 0.005 47.539", "Al 3.991 0.005 49.479", "Al 1.988 0.004 51.447", "Al 8.004 0.004 53.435", "Al 1.988 6.015 45.585", "Al 7.999 6.015 47.532", "Al 5.995 6.015 49.483", "Al 3.991 6.015 51.447", "Al 1.994 6.015 53.435", "Al 7.999 4.012 45.579", "Al 5.995 4.012 47.539", "Al 3.991 4.012 49.479", "Al 1.988 4.011 51.447", "Al 8.004 4.011 53.435"], "doped": ["As 3.995 6.069 7.684", "Ga 6.172 2.026 9.291", "As 5.999 4.025 10.703", "Ga 8.002 7.998 12.120", "As 8.002 2.008 13.522", "Ga 2.000 6.016 14.953", "As 1.992 0.006 16.370", "As 3.995 1.874 8.073", "Ga 5.825 6.033 9.291", "As 5.998 0.018 10.703", "Ga 8.002 4.032 12.122", "As 8.002 6.016 13.553", "Ga 1.983 2.010 14.953", "As 1.991 4.013 16.371", "As 8.002 5.881 8.073", "Ga 1.818 2.026 9.291", "As 1.991 4.025 10.703", "Ga 3.995 0.025 12.121", "As 3.995 2.009 13.552", "Ga 5.989 6.016 14.953", "As 5.998 0.006 16.370", "As 8.002 2.061 7.685", "Ga 2.165 6.033 9.291", "As 1.992 0.018 10.703", "Ga 3.995 3.991 12.120", "As 3.995 6.015 13.521", "Ga 6.007 2.010 14.953", "As 5.998 4.013 16.371", "H 3.995 4.561 7.559", "H 3.995 0.508 7.436", "H 3.995 2.656 6.790", "H 8.002 6.661 6.788", "H 8.002 4.514 7.438", "H 8.002 0.553 7.559", "Ga 3.995 4.010 17.788", "As 3.995 6.017 19.203", "Ga 6.000 2.008 20.621", "As 5.999 4.012 22.037", "Ga 8.002 0.005 23.461", "As 8.001 2.011 24.877", "Ga 1.995 6.013 26.290", "As 1.994 0.005 27.703", "Ga 3.995 4.012 29.155", "Ga 3.995 0.008 17.787", "As 3.995 2.009 19.207", "Ga 5.998 6.017 20.621", "As 6.000 0.005 22.040", "Ga 8.001 4.013 23.456", "As 8.001 6.013 24.878", "Ga 1.995 2.011 26.291", "As 2.001 4.012 27.714", "Ga 3.994 0.004 29.124", "Ga 8.002 4.015 17.787", "As 8.002 6.017 19.205", "Ga 1.989 2.008 20.621", "As 1.990 4.012 22.037", "Ga 3.994 0.006 23.453", "As 3.994 2.010 24.869", "Ga 5.993 6.013 26.291", "As 5.995 0.005 27.703", "Ga 8.001 4.012 29.112", "Ga 8.002 0.003 17.786", "As 8.002 2.009 19.201", "Ga 1.991 6.017 20.621", "As 1.989 0.005 22.040", "Ga 3.994 4.012 23.452", "As 3.994 6.015 24.869", "Ga 5.994 2.011 26.291", "As 5.988 4.012 27.713", "Ga 8.002 0.005 29.113", "As 3.994 6.033 30.564", "Ga 6.017 2.022 31.962", "As 5.991 4.012 33.374", "Si 8.002 0.006 34.768", "As 8.000 1.943 36.186", "Al 7.999 2.008 39.715", "Al 5.996 2.012 41.685", "Al 3.992 2.009 43.616", "Al 3.992 6.010 39.739", "Al 3.992 0.005 41.662", "Al 1.988 0.005 43.620", "Al 1.995 1.965 37.775", "As 3.994 1.990 30.564", "Ga 6.018 6.002 31.963", "As 6.028 0.005 33.392", "Ga 8.001 4.012 34.773", "As 8.000 6.081 36.186", "Al 5.990 0.005 39.641", "Al 5.996 6.012 41.685", "Al 3.992 6.015 43.616", "Al 5.993 4.012 39.592", "Al 3.992 4.012 41.655", "Al 1.989 4.012 43.616", "Al 1.995 6.059 37.775", "As 8.001 6.016 30.525", "Ga 1.970 2.024 31.961", "As 1.997 4.012 33.375", "Ga 3.992 0.005 34.868", "As 3.993 2.020 36.246", "Al 3.992 2.014 39.739", "Al 1.988 2.012 41.685", "Al 7.999 2.010 43.606", "Al 1.994 0.005 39.640", "Al 7.999 0.005 41.651", "Al 5.996 0.005 43.620", "Al 5.991 1.965 37.776", "As 8.001 2.008 30.525", "Ga 1.970 6.001 31.961", "As 1.961 0.005 33.389", "Ga 3.994 4.012 34.812", "As 3.993 6.004 36.246", "Al 1.991 4.012 39.591", "Al 1.988 6.012 41.685", "Al 7.999 6.014 43.606", "Al 7.999 6.017 39.716", "Al 7.999 4.012 41.628", "Al 5.995 4.012 43.616", "Al 5.991 6.059 37.776", "Al 5.995 2.008 45.587", "Al 3.992 2.008 47.533", "Al 1.988 2.008 49.481", "Al 7.998 2.008 51.447", "Al 6.001 2.008 53.436", "Al 3.992 0.005 45.581", "Al 1.989 0.005 47.539", "Al 7.998 0.005 49.481", "Al 5.995 0.005 51.447", "Al 3.997 0.005 53.436", "Al 5.995 6.016 45.587", "Al 3.992 6.015 47.533", "Al 1.988 6.016 49.481", "Al 7.998 6.015 51.447", "Al 6.001 6.015 53.436", "Al 3.992 4.012 45.581", "Al 1.989 4.012 47.539", "Al 7.999 4.012 49.480", "Al 5.995 4.012 51.447", "Al 3.997 4.012 53.436", "Al 1.989 2.008 45.587", "Al 7.999 2.007 47.532", "Al 5.995 2.008 49.481", "Al 3.991 2.008 51.447", "Al 1.994 2.008 53.436", "Al 7.999 0.005 45.575", "Al 5.995 0.005 47.539", "Al 3.991 0.005 49.482", "Al 1.988 0.005 51.447", "Al 8.004 0.005 53.436", "Al 1.989 6.016 45.587", "Al 7.999 6.016 47.532", "Al 5.995 6.016 49.481", "Al 3.991 6.015 51.447", "Al 1.994 6.015 53.436", "Al 7.999 4.012 45.574", "Al 5.994 4.012 47.539", "Al 3.991 4.012 49.481", "Al 1.988 4.012 51.447", "Al 8.004 4.012 53.436"]}, "notes_on_the_results": {"warnings": ["In r²SCAN the Fermi level of the doped cell lies at or past a band edge of GaAs. Carriers then limit the shift, which depends on the method's gap and the slab's thickness.", "In r²SCAN a site about halfway to the interior of GaAs differs from the like site there by −0.23 eV, so that reference depends on its depth or its neighbours."]}, "run_times": ["r²SCAN relaxation in our DFT code, 14 runs (158 atoms): 263 to 581 s each on 16 vCPUs (AMD EPYC).", "search of the dopant's sites with the learned potential PET-MAD (158 atoms): 170 s on 16 vCPUs (AMD EPYC).", "r²SCAN single point in our DFT code, 16 runs (158 atoms): 77 to 627 s each on 16 vCPUs (AMD EPYC).", "HSE06 single point in our DFT code, 4 runs (158 atoms): 214 to 672 s each on 60 vCPUs (AMD EPYC, Intel Xeon).", "HSE06 single point in our DFT code, 4 runs (158 atoms): 119 to 176 s each on 32 vCPUs (AMD EPYC).", "r²SCAN relaxation in our DFT code, 6 runs (316 atoms): 408 to 590 s each on 32 vCPUs (AMD EPYC).", "r²SCAN single point in our DFT code, 3 runs (316 atoms): 181 to 589 s each on 32 vCPUs (AMD EPYC).", "r²SCAN band edges of a bulk crystal in our DFT code, 2 runs (2 atoms): 5 to 7 s each on 16 vCPUs (AMD EPYC).", "HSE06 band edges of a bulk crystal in our DFT code (2 atoms): 8 s on 16 vCPUs (AMD EPYC)."]}